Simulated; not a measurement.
{"formula": "Cs2CeCl6", "space_group": "P-3m1", "property": "band gap", "method": {"name": "HSE06, without phonons or spin–orbit coupling, but for the values that name the coupling", "program": "dft", "known_error": "In our three tests on gaps that end in an empty f level, HSE06 without spin–orbit coupling lay 0 to 1.1 eV above the measured optical gap."}, "values": {"band_gap_eV": 3.21, "gap_type": "direct", "valence_top_at": "Γ", "conduction_bottom_at": "Γ", "least_direct_gap_eV": 3.21, "band_gap_with_spin_orbit_eV": 3.13}, "structure": {"cell": {"a": 7.43, "c": 5.969}, "sites": [["Cs", "2d", "1/3", "2/3", 0.2633], ["Ce", "1a", 0, 0, 0], ["Cl", "6i", 0.1696, 0.8304, 0.757]], "relaxed_in": "r²SCAN+rVV10", "starting_structure": "a calculated one from the Materials Project"}, "ground_state": {"method": "r²SCAN+rVV10", "program": "dft", "energy_above_hull_meV_per_atom": 0, "band_gap_eV": 1.86, "magnetic_order": "none"}, "notes_on_the_results": {"notes": ["The conduction bands are as low at A, to within 0.01 eV.", "The gap with spin–orbit coupling is HSE06's, less the 0.08 eV that the coupling takes from the gap in r²SCAN on this structure."]}, "run_times": {"this_property": ["HSE06 single point with band energies (9 atoms, 36 k-points, bands at 3 k-points): 48 s on 16 vCPUs (AMD EPYC).", "r²SCAN single point, 2 runs (9 atoms): 14 s (36 k-points) and 25 s (175 k-points) on 4 vCPUs (AMD EPYC).", "r²SCAN single point with band energies, 2 runs (9 atoms, 36 k-points): 15 s (bands at 31 k-points) and 22 s (bands at 55 k-points) on 4 vCPUs (AMD EPYC).", "r²SCAN+SOC single point with band energies (9 atoms, 36 k-points, with a search for the band edges over many further k-points): 69 s on 16 vCPUs (AMD EPYC).", "Together these used 36 vCPU-minutes.", "Of these, the runs added for a study of the band edges with spin–orbit coupling (methods run: r²SCAN, r²SCAN+SOC) used 23 vCPU-minutes.", "A calculation may also rest on runs that weren't added for it."]}}